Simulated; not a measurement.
{"formula": "KLuSe2", "space_group": "R-3m", "property": "electric field gradients and quadrupole couplings", "method": {"name": "r²SCAN+rVV10", "program": "dft", "known_error": "In our tests on 74 crystals, 83 quadrupole couplings of various elements lay typically 10% from the measured ones, and within 25% four times in five, though small ones can be far off."}, "notes": ["The gradients are for atoms at rest. Vzz is the tensor's principal value of largest size. A coupling is the size of eQVzz/h, for the isotope's tabulated quadrupole moment Q (Stone, IAEA, INDC(NDS)-0833, 2021).", "Spin–orbit coupling is left out, which can move the gradients at and beside Lu. In our tests it moved some heavy elements' by next to nothing, and Bi's in Bi₂Se₃ by over half.", "The remaining notes are on the crystal's structure and ground state.", "The gap in r²SCAN+rVV10 is typically 20 to 30% too narrow, by our tests."], "values": {"sites": {"K": {"Vzz_1e21_V_per_m2": -1.68, "asymmetry": 0.0, "Vzz_axis": "along c", "isotope": "39K", "quadrupole_coupling_size_MHz": 2.44, "highest_NQR_line_MHz": 1.22}, "Lu": {"Vzz_1e21_V_per_m2": 1.92, "asymmetry": 0.0, "isotope": "175Lu", "quadrupole_coupling_size_MHz": 162, "highest_NQR_line_MHz": 34.7}, "Se": {"Vzz_1e21_V_per_m2": -0.49, "asymmetry": 0.0}}}, "structure": {"cell": {"a": 4.091, "c": 22.634}, "sites": [["K", "3a", 0, 0, 0], ["Lu", "3b", 0, 0, 0.5], ["Se", "6c", 0, 0, 0.2347]], "relaxed_in": "r²SCAN+rVV10", "starting_structure": "a calculated one, made by putting other elements into a structure from the Materials Project or the Crystallography Open Database and relaxing it with the learned potential PET-OMat"}, "ground_state": {"method": "r²SCAN+rVV10", "program": "dft", "energy_above_hull_meV_per_atom": 0, "magnetic_order": "none"}, "run_times": {"this_property": ["r²SCAN+rVV10 single point with electric field gradients (4 atoms, 392 k-points): 22 s on 4 vCPUs (Intel Xeon)."]}}